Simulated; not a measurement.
{"formula": "Sr2Bi", "space_group": "I4/mmm", "property": "surface energy and work function", "of": {"face": "(1 0 1)", "terminations": ["Sr, with Sr at 0.87 Å and Bi at 1.78 Å beneath it as cut", "Sr, with Bi at 0.92 Å beneath it as cut"]}, "method": {"name": "r²SCAN+rVV10 on a slab", "program": "dft", "known_error": "In our r²SCAN tests, work functions were 0.2 eV too low on average and up to 0.7 (37 faces of 16 crystals), and five elements' mean surface energies within 21% of measurement; compounds' are untested."}, "notes": ["The surface stress is rough: in our test on one face of a metal, it went from 0.8 to 1.9 N/m with the mesh and the thickness.", "The cut breaks 12.6 Sr–Bi (3.52 to 3.67 Å) and 12.6 Sr–Sr (3.59 to 4.08 Å) bonds per nm², for the two new faces together.", "The slab's two sides differ, so its energy and stress are their means, and any pair of numbers is in the order of the terminations.", "The slab is bare and stoichiometric. A learned potential (PET-OMat) chose its cut and starting positions, from which r²SCAN+rVV10 relaxed it, with its middle held. A reconstruction may have been missed, and no other thickness was tried.", "The values leave out spin–orbit coupling."], "structure": {"cell": {"a": 5.083, "c": 17.989}, "sites": [["Sr", "4c", 0, 0.5, 0], ["Sr", "4e", 0, 0, 0.1771], ["Bi", "4e", 0, 0, 0.3646]], "relaxed_in": "r²SCAN+rVV10", "starting_structure": "a calculated one from the Materials Project", "slab": {"atoms": 18, "thickness_A": 14.7, "surface_cell": {"a": 5.08, "b": 9.69, "gamma": 105.2}}}, "values": {"mean_surface_energy_J_per_m2": 0.6, "work_function_eV": [2.31, 2.28], "mean_tensile_surface_stress_averaged_over_directions_N_per_m": 0.4, "outer_atoms_move_out_from_slab_middle_A": [{"Sr": 0.4}, {"Sr": -0.5}]}, "ground_state": {"method": "r²SCAN+rVV10", "program": "dft", "energy_above_hull_meV_per_atom": 25, "magnetic_order": "none"}, "notes_on_the_results": {"notes": ["Another cut of this face gives 0.6 J/m²."]}, "run_times": {"this_property": ["The learned potential PET-OMat, first guess at the structure, which DFT may not use (6 atoms): 9 s on 4 vCPUs (Intel Xeon).", "The learned potential PET-OMat, screening and relaxations of candidate slabs, 4 runs (at most 112 atoms): from 21 s (1 face) to 2.2 min (12 faces) on 16 vCPUs, summing to 4.1 min.", "r²SCAN+rVV10 relaxation in a fixed cell, 5 runs (cell with vacuum): from 11 s (12 atoms, 64 k-points, 4 steps) to 2.2 min (48 atoms, 16 k-points, 5 steps) on 16 vCPUs (AMD EPYC), summing to 6.2 min.", "r²SCAN+rVV10 single point, 10 runs: from 10 s (12 atoms, 121 k-points, cell with vacuum) to 1.7 min (24 atoms, 55 k-points, cell with vacuum) on 16 vCPUs (AMD EPYC), summing to 7.2 min.", "Together these used 4.7 vCPU-hours.", "These runs were for 5 cuts of its faces together."]}}